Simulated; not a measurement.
{"formula": "MgHg3Te4", "space_group": "P-43m", "property": "point defect", "of": {"defect": "Te vacancy"}, "method": {"name": "r²SCAN+rVV10 supercell at one k-point, searched from several starting structures in PBEsol, corrected for its size, and set against HSE06's band edges", "program": "VASP 6.6.1, with our DFT code for the band edges and the permittivity, and pydefect 0.10.1 for the correction", "known_error": "Seven anion vacancies' levels were 0.6 eV from measured ones on average; formation energies were 0.5 eV off for Schottky and Frenkel pairs, nearly all in halides, and a like calculation of neutral oxygen vacancies was 0.8 eV off."}, "notes": ["Only the nearest neighbours are listed, so longer bonds may be left out.", "The remaining notes are on the crystal's structure and ground state.", "The ground state's two gaps alone don't show whether spin–orbit coupling has inverted the bands.", "With spin–orbit coupling a gap in r²SCAN+rVV10 is usually too narrow, unless the bands are inverted, so it needn't be nearer the real one than the gap without."], "caution": "Some of these results are doubtful; see the notes after them.", "values": {"host_band_gap_eV": 0.77, "stable_charges": [2, 0], "further_charges_may_be_stable": true, "transition_levels": [{"charges": "+2/0", "above_valence_band_eV": 0.39, "below_conduction_band_eV": 0.38}], "formation_energy_with_fermi_level_at_valence_band_top_eV": {"+2": 0.59, "0": 1.38}, "formation_energy_with_fermi_level_in_mid_gap_eV": 1.36, "growth_for_these_energies": {"favours_the_defect": "most", "chemical_potentials_from_elements_at_0_K_eV": {"Te": -0.32}, "in_equilibrium_with": ["the phases into which the crystal would decompose, in its place", "elemental Hg", "solid HgTe from the Materials Project"]}, "opposite_growth": {"chemical_potentials_from_elements_at_0_K_eV": {"Te": -0.09}, "in_equilibrium_with": ["the phases into which the crystal would decompose, in its place", "solid MgTe from the Materials Project", "solid MgTe₂ from the Materials Project"], "adds_to_formation_energy_eV": 0.23}}, "structure": {"cell": {"a": 6.504}, "sites": [["Mg", "1a", 0, 0, 0], ["Hg", "3c", 0, 0.5, 0.5], ["Te", "4e", 0.2473, 0.2473, 0.2473]], "relaxed_in": "r²SCAN+rVV10", "starting_structure": "a calculated one, made by putting other elements into a structure from the Materials Project or the Crystallography Open Database and relaxing it with the learned potential PET-OMat"}, "ground_state": {"method": "r²SCAN+rVV10", "program": "our DFT code", "energy_above_hull_meV_per_atom": 13, "magnetic_order": "none"}, "notes_on_the_results": {"notes": ["Charges from +2 to 0 were calculated, in a supercell of 48 atoms whose images lie 11.3 Å apart. There, at one mean-value k-point, away from Γ, VASP relaxed eight defect structures with PBEsol, and then, with r²SCAN+rVV10, the best at each charge that the defect held. A relaxation stops, often at its first step in the second functional, once it is predicted to gain under 4 meV more in the first or 8 meV in the second, and that gain is counted. One that runs out of steps may have up to 50 meV left. The size correction (after Kumagai and Oba) uses a static permittivity of 16.8, from our DFT code's perturbation theory with r²SCAN. That functional gives this crystal a direct gap of only 0.40 eV, so the permittivity is a rough one, from a coarse k-mesh that avoids the points of high symmetry.", "Aligned by the mean electrostatic potential, HSE06's valence-band top lies 0.21 eV below r²SCAN+rVV10's, and its conduction-band bottom 0.19 eV above r²SCAN+rVV10's, whose gap is 0.36 eV with the supercell's settings. These values leave out spin–orbit coupling, which narrows the ground state's gap by 0.24 eV. Unless it is said below, a deep level stays put while those edges move, so its depth changes by that edge's shift.", "The level (+2/0) takes more than one electron at once (negative U), and there the charge +1 lies 0.36 eV higher by a hydrogen-like estimate.", "At a charge of +2, its nearest Mg (at first 2.79 Å away) moves about 0.65 Å outwards, and its 3 nearest Hg (at first 2.83 Å away) move about 0.7 Å outwards. At a charge of 0, one Hg atom nearby moves 1.8 Å towards the site, and then has 1 Mg at 2.79 Å and 2 Te at 3.38 Å.", "These energies put the crystal 13 meV per atom above its competing phases of other formulas, which is within the functional's error, so it is taken as level with them, which narrows the chemical potentials' range or fixes them.", "No run was made at a negative charge, since the search stops where PBEsol shows no level of the defect's own for more electrons, so such a state isn't ruled out.", "Another form of this crystal is 1 meV per atom lower, so this one may be unstable to a distortion that this supercell can't hold.", "The remaining notes are on the crystal's structure and ground state.", "In r²SCAN+rVV10, a gap as narrow as this crystal's is often half the real one, or less."]}, "run_times": {"this_property": ["Our DFT code, r²SCAN single point, 2 runs (8 atoms): 5 s (32 k-points) and 10 s (128 k-points) on 4 vCPUs (Intel Xeon 6975P-C).", "Our DFT code, r²SCAN single point with band energies, 3 runs (8 atoms, 5×5×5 k-mesh): from 7 s (bands at 4 k-points) to 26 s (bands at 36 k-points) on 4 vCPUs, summing to 45 s.", "Our DFT code, HSE06 single point with band energies (8 atoms, 54 k-points, bands at 1 k-point): 41 s on 16 vCPUs (AMD EPYC).", "Our DFT code, r²SCAN DFPT permittivity and Born charges with their ground state (8 atoms, 32 k-points): 5.0 min on 4 vCPUs (Intel Xeon 6975P-C).", "Our DFT code, r²SCAN DFPT Γ-point phonons with their ground state (8 atoms, 32 k-points): 13 min on 4 vCPUs (Intel Xeon 6975P-C).", "pydefect, finite-size charge corrections, 8 runs: 2 to 4 s each on 4 vCPUs, summing to 22 s.", "Its runs, timed or not, include those on the perfect crystal, and any on an element, but not those behind its hull of competing phases."]}}